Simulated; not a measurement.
{"formula": "Zr3Zn11", "space_group": "Immm", "property": "orbital make-up of the electronic states", "method": {"name": "r²SCAN, with Löwdin's projections of the states", "program": "our DFT code", "known_error": "In our tests on 61 crystals, our DFT code and VASP agreed within 0.05 eV on a centre and 1 point on a share nine times in ten, but another choice of orbitals often changes a share by 10 to 60% of itself, and typically moves a centre by 0.1 eV, or by 0.3 for an early metal's d and 0.7 for a metal's p."}, "notes": ["Our DFT code projects the states on free atoms' orbitals, made orthogonal by Löwdin's method, and our own script averages over energy, so counts and shares are approximate.", "A shell's centre is the mean energy of the middle 80% of its filled states, over all its element's atoms, and its marks are the means around their 10% and 90% points. Its count includes its share of the bonds, so a formally empty shell has one too.", "In our tests against measurement (in arXiv:1505.05245 and arXiv:2007.11150), r²SCAN put the d states of Zn and Cd 1.6 to 3.2 eV too high.", "Energies are from the Fermi level, and states are counted down to −17 eV. A shell may have gaps between its marks, so its centre is a mean and needn't be a level. Weight in a distant band can pull a mark far out, and the centre too.", "Densities of states are of both spins, and are converged to about 5%, except beside narrow peaks and in dips. Those at the Fermi level are averaged over about 0.1 eV, so beside a steep edge they take in its tail.", "The rest of the states lies in shells that aren't named, such as most elements' outer s, or in no orbital, as between the atoms. Most metals' empty p shells aren't projected on, so their neighbours' counts and shares take in part of that weight."], "structure": {"cell": {"a": 4.085, "b": 9.048, "c": 11.963}, "sites": [["Zr", "2a", 0, 0, 0], ["Zr", "4i", 0, 0, 0.2956], ["Zn", "2d", 0.5, 0, 0.5], ["Zn", "4h", 0, 0.1847, 0.5], ["Zn", "8l", 0, 0.2804, 0.1413], ["Zn", "8l", 0, 0.3674, 0.3451]], "relaxed_in": "r²SCAN", "starting_structure": "a calculated one from the Alexandria database"}, "values": {"filled_shells": {"Zr 4d": {"electrons_per_atom": 3.7, "centre_eV": -1.82, "lower_mark_eV": -5.9, "upper_mark_eV": -0.3}, "Zn 3d": {"electrons_per_atom": 9.9, "centre_eV": -7.5, "lower_mark_eV": -8.1, "upper_mark_eV": -6.9}}, "states_at_the_fermi_level_per_eV_per_atom": 0.47, "mean_states_per_eV_per_atom_in_ranges_from_the_fermi_level": {"−1.5 to 0 eV": 0.52, "−0.3 to 0 eV": 0.4, "0 to 0.3 eV": 0.5, "0 to 1.5 eV": 0.37}, "shares_at_the_fermi_level_percent": {"Zr 4d": 65, "Zn 3d": 2, "the rest": 33}, "states_at_the_fermi_level_per_eV_per_atom_of_its_element": {"Zr 4d": 1.43, "Zn 3d": 0.015}}, "ground_state": {"method": "r²SCAN", "program": "our DFT code", "energy_above_hull_meV_per_atom": 14, "magnetic_order": "none"}, "notes_on_the_results": {"notes": ["Within 1.5 eV of the Fermi level the density of states, per eV and atom and averaged over about 0.1 eV, is highest (0.68) at −0.75 eV. It stays above half of that from −1.93 to +0.42 eV, which reaches beyond those 1.5 eV. Within 1.5 eV of the Fermi level it is lowest (0.25) at +0.60 eV."]}, "run_times": {"this_property": ["Our DFT code, r²SCAN single point with density of states (14 atoms, 10×10×10 k-mesh, 18×18×18 k-mesh for the density of states): 1.9 min on 16 vCPUs (AMD EPYC)."]}}